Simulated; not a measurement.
{"formula": "Sr3Ag2Al7", "space_group": "R-3m", "property": "surface energy and work function", "of": {"face": "(1 0 -1 1)", "terminations": ["Sr, with Al at 0.37 Å, Sr at 0.70 Å and Ag at 1.65 Å beneath it as cut", "Al, with Sr at 0.34 Å and Ag at 1.28 Å beneath it as cut"]}, "method": {"name": "r²SCAN on a slab", "program": "dft", "known_error": "In our r²SCAN tests, work functions were 0.2 eV too low on average and up to 0.7 (37 faces of 16 crystals), and five elements' mean surface energies within 21% of measurement; compounds' are untested."}, "notes": ["The surface stress is rough: in our test on one face of a metal, it went from 0.8 to 1.9 N/m with the mesh and the thickness.", "The cut breaks 26.2 Sr–Al (3.36 to 3.62 Å), 7.5 Al–Al (2.84 Å), 5.6 Sr–Ag (3.33 Å), 5.6 Sr–Sr (3.57 to 3.92 Å), 3.7 Ag–Al (2.79 Å) and 1.9 Ag–Ag (3.33 Å) bonds per nm², for the two new faces together.", "The slab's two sides differ, so its energy and stress are their means, and any pair of numbers is in the order of the terminations.", "The slab is bare and stoichiometric. A learned potential (PET-OMat) chose its cut and starting positions, from which r²SCAN relaxed it, with its middle held. A reconstruction may have been missed, and no other thickness was tried."], "structure": {"cell": {"a": 5.764, "c": 27.346}, "sites": [["Sr", "3a", 0, 0, 0], ["Sr", "6c", 0, 0, 0.1433], ["Ag", "6c", 0, 0, 0.3359], ["Al", "3b", 0, 0, 0.5], ["Al", "18h", 0.164, 0.836, 0.2533]], "relaxed_in": "r²SCAN", "starting_structure": "a calculated one from the Alexandria database", "slab": {"atoms": 36, "thickness_A": 14.7, "surface_cell": {"a": 5.76, "b": 9.7, "gamma": 107.3}}}, "values": {"mean_surface_energy_J_per_m2": 0.87, "work_function_eV": [2.38, 2.93], "mean_tensile_surface_stress_averaged_over_directions_N_per_m": 0.9, "outer_atoms_move_out_from_slab_middle_A": [{"Sr": -0.17}, {"Al": -0.42}]}, "ground_state": {"method": "r²SCAN", "program": "dft", "energy_above_hull_meV_per_atom": 9, "magnetic_order": "none"}, "notes_on_the_results": {"notes": ["Another cut of this face gives 0.85 J/m²."]}, "run_times": {"this_property": ["The learned potential PET-OMat, first guess at the structure, which DFT may not use (12 atoms): 10 s on 4 vCPUs (AMD EPYC).", "The learned potential PET-OMat, screening and relaxations of candidate slabs, 3 runs (at most 112 atoms): from 55 s (1 face) to 4.5 min (12 faces) on 16 vCPUs (AMD EPYC), summing to 6.6 min.", "r²SCAN relaxation in a fixed cell, 5 runs (cell with vacuum): from 18 s (24 atoms, 49 k-points, 4 steps) to 3.3 min (72 atoms, 16 k-points, 5 steps) on 16 vCPUs, summing to 7.0 min.", "r²SCAN single point, 10 runs: from 9 s (12 atoms, 800 k-points) to 2.5 min (72 atoms, 30 k-points, cell with vacuum) on 16 vCPUs, summing to 10 min.", "Together these used 6.5 vCPU-hours.", "These runs were for 5 cuts of its faces together."]}}